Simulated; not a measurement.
{"formula": "LiWP2O7", "space_group": "P2_1", "property": "orbital make-up of the electronic states", "method": {"name": "r²SCAN+U (U = 3 eV on W), with Löwdin's projections of the states", "program": "our DFT code", "known_error": "In our tests on eleven compounds of Cr to Ni, VASP's U, which acts on other orbitals than our DFT code's, gave the d states 1 to 9 points more of the valence edge, in one made the lowest empty state another band's, and moved the d states' centre up by up to 0.4 eV and the anion's p down by up to 0.6 in the five where those were compared, while another choice of orbitals often changes a share by 10 to 60% of itself."}, "notes": ["Our DFT code projects the states on free atoms' orbitals, made orthogonal by Löwdin's method, and our own script averages over energy, so counts and shares are approximate.", "A shell's centre is the mean energy of the middle 80% of its filled states, over all its element's atoms, and its marks are the means around their 10% and 90% points. Its count includes its share of the bonds, so a formally empty shell has one too.", "What a shell has below the lowest energy that is counted, as in the 2s bands of N, O and F, is left out, so its count can be short.", "Energies are from the valence-band top, and states are counted down to −12 eV. A shell may have gaps between its marks, so its centre is a mean and needn't be a level. Weight in a distant band can pull a mark far out, and the centre too.", "The U lowers the filled states of the shell that it acts on and raises the empty ones, so these figures depend on its size.", "The shares of the highest filled and the lowest empty state are means over any states that are degenerate with them. Those within 0.3 eV can differ, since a flatter band nearby can outweigh that state.", "These states are calculated without spin–orbit coupling, which would split W 5d.", "The remaining notes are on the crystal's structure and ground state.", "The gap in r²SCAN+U may be too narrow, but a U on Mo or W can also open a gap in a crystal that is really a metal.", "The magnetic orders were compared without spin–orbit coupling, which is strong on W, and can change which is lowest.", "r²SCAN+U can choose the wrong magnetic order, or give one to a crystal that really has none."], "caution": "Some of these results are doubtful; see the notes after them.", "values": {"filled_shells": {"W 5d": {"electrons_per_atom": 3.9, "centre_eV": -2.64, "lower_mark_eV": -7.6, "upper_mark_eV": -0.1}, "P 3p": {"electrons_per_atom": 1.0, "centre_eV": -7.26, "lower_mark_eV": -9.0, "upper_mark_eV": -4.3}, "O 2p": {"electrons_per_atom": 4.9, "centre_eV": -5.05, "lower_mark_eV": -8.3, "upper_mark_eV": -2.8}}, "shares_within_0.3_eV_of_the_valence_band_top_percent": {"W 5d": 64, "O 2p": 33, "P 3p": 2, "the rest": 2}, "shares_within_0.3_eV_of_the_conduction_band_bottom_percent": {"O 2p": 3, "W 5d": 1, "P 3p": 1, "the rest": 96}, "shares_of_the_highest_filled_state_percent": {"W 5d": 63, "O 2p": 34, "P 3p": 1, "the rest": 2}, "shares_of_the_lowest_empty_state_percent": {"O 2p": 1, "the rest": 98}, "other_spins_edge_below_the_valence_band_top_eV": 2.27, "other_spins_edge_above_the_conduction_band_bottom_eV": 0.31, "top_and_bottom_have_opposite_spins": false}, "structure": {"cell": {"a": 4.905, "b": 8.5, "c": 7.057, "beta": 108.72}, "sites": [["Li", "2a", 0.1862, 0, 0.1676], ["W", "2a", 0.2094, 0.3543, 0.2246], ["P", "2a", 0.2096, 0.0683, 0.5798], ["P", "2a", 0.4045, 0.6766, 0.0346], ["O", "2a", 0.0544, 0.5382, 0.3607], ["O", "2a", 0.1389, 0.1505, 0.3787], ["O", "2a", 0.2093, 0.8204, 0.9956], ["O", "2a", 0.2353, 0.5235, 0.01], ["O", "2a", 0.3832, 0.9202, 0.5816], ["O", "2a", 0.3929, 0.1733, 0.0892], ["O", "2a", 0.4074, 0.1947, 0.7356]], "relaxed_in": "r²SCAN+U (U = 3 eV on W)", "starting_structure": "a calculated one from the Alexandria database"}, "ground_state": {"method": "r²SCAN+U", "program": "our DFT code", "energy_above_hull_meV_per_atom": 6, "magnetic_order": "ferromagnetic", "kind_of_order_is_decided_in_this_method": false}, "notes_on_the_results": {"notes": ["The rest of the states lies in shells that aren't named, such as most elements' outer s, or in no orbital, as between the atoms. At the conduction-band bottom it is so large that the named shells are a poor description. Most metals' empty p shells aren't projected on, so their neighbours' counts and shares take in part of that weight.", "The remaining notes are on the crystal's structure and ground state.", "The lowest calculated mixture of competing phases rests on the fitted energy of W, with which that metal's compounds are usually off by 0.1 eV for each of its atoms, and seldom by over 0.3. Alloys and other metal-rich compounds of W are left out in r²SCAN+U, and one of them might lower the mixture.", "The magnetic order is undecided, since the lowest states are too close to rank with confidence.", "The gap depends on the order: in r²SCAN+U and on the same k-points, another state, with opposed spins and no net moment, has a gap that is 0.20 eV wider."]}, "run_times": {"this_property": ["Our DFT code, r²SCAN+U single point with density of states (22 atoms, 72 k-points, 756-point k-mesh for the density of states, spin-polarised): 1.8 min on 16 vCPUs (AMD EPYC)."]}}